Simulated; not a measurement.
{"formula": "Sc3PdN", "space_group": "Cmcm", "property": "magnetic moments under pressure", "method": {"name": "r²SCAN, from cells of slightly less and more volume with the shape and atoms relaxed, at 0 K", "program": "dft", "known_error": "In our tests of r²SCAN on three strongly magnetic metals, the net moment's fall with pressure was within 12% of the measured one in two of them, but three times too small in YFe₂, and in 29 crystals whose d ln m/d ln V was 1 or more, another meta-GGA found no magnetic order in half, and typically differed by a factor of two in the rest."}, "caution": "Some of these results are doubtful; see the notes after them.", "structure": {"cell": {"a": 3.294, "b": 11.788, "c": 8.573}, "sites": [["Sc", "4c", 0, 0.0514, 0.25], ["Sc", "8f", 0, 0.3748, 0.0551], ["Pd", "4c", 0, 0.7451, 0.25], ["N", "4a", 0, 0, 0]], "relaxed_in": "r²SCAN", "starting_structure": "a calculated one from the Open Quantum Materials Database"}, "values": {"log_moment_slope_with_log_volume": null, "hydrostatic_bulk_modulus_GPa": null}, "ground_state": {"method": "r²SCAN", "program": "dft", "energy_above_hull_meV_per_atom": 80, "magnetic_order": "ferromagnetic", "kind_of_order_is_decided_in_this_method": false}, "notes_on_the_results": {"notes": ["Under pressure the cell shears or folds, by up to 19.7%, so no slope is given.", "Its elastic constants didn't settle whether the structure is mechanically stable, and these results are for it with its symmetry kept.", "The remaining notes are on the crystal's structure and ground state.", "The magnetic order is undecided, since the lowest states are too close to rank with confidence. DFT often gives a metal weak moments that the real one lacks, so this one's may not be real."]}, "run_times": {"this_property": ["r²SCAN relaxation in a fixed cell, 10 runs (10 atoms, 600 k-points, spin-polarised): from 46 s (5 steps) to 2.8 min (4 steps) on 16 vCPUs, summing to 17 min."]}}